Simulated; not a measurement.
{"series": "cyclo[C(CH3)(SiCl)CHCHCHCH]* → cyclo[C(CH3)(Si)CHCHCHCH]* + Cl*, on the clean faces of conductors", "what_changes": "the face", "about": "These values are gathered from the members' own records, and the series may have further members that aren't given here. A pair of members is compared in the methods that have both. The methods disagree on it if two put it in opposite orders, each by more than any stated margin, and it's otherwise too close to tell if one is within that margin. Signs are counted likewise. A percentage is null where the mean size is within the margin. Agreement between methods doesn't show that they're right.", "quantities": [{"quantity": "the reaction's energy, in eV", "methods_and_checks": ["Plane-wave PAW DFT. rev-vdW-DF2 made the structures and vibrations, from starts that learned potentials proposed, and r²SCAN+rVV10, optB88-vdW and RPBE are single points on those structures. optB88-vdW is close kin to rev-vdW-DF2, so their agreement shows little, and RPBE has no dispersion, so it binds large fragments too weakly. A star marks what is adsorbed. Each fragment is alone in its cell on a clean face, where a film that grows is crowded and rough. Energies are electronic, with no zero-point energy unless they say so. Against 9 binding energies of H, O and small molecules on Ru, Rh and Ir, derived from measurements, the mean absolute error was 0.33 eV (29% of the mean size) in rev-vdW-DF2, 0.49 (43%) in r²SCAN+rVV10, 0.33 (29%) in optB88-vdW and 0.29 (25%) in RPBE. In rev-vdW-DF2, all of them were too strong. RPBE's error is mostly that of NH₃ and two alkanes, which it binds too weakly or not at all. In rev-vdW-DF2, 7 differences between them of over 0.2 eV (0.61 on average) were 25% off, and 100% had the right sign. So rev-vdW-DF2 missed our pass mark (0.2 eV and 25%, with differences under 50% off and 85% right in sign). Trends between faces are barely tested. No measured case had a halogen, a precursor or a large ligand, or was on Mo or a compound."], "members": [{"member": "HfSi(210)", "rev-vdW-DF2": 0.07, "r²SCAN+rVV10": 0.1, "optB88-vdW": 0.1, "RPBE": 0.0}, {"member": "PtSi(011)", "note": "cyclo[C(CH3)(SiCl)CHCHCHCH]* moves an atom of the slab by 0.77 Å, so it doesn't simply lie on the face as that was cut.", "rev-vdW-DF2": -0.31, "r²SCAN+rVV10": -0.35, "optB88-vdW": -0.2, "RPBE": -0.48}, {"member": "ScSi(010)", "rev-vdW-DF2": -2.48, "r²SCAN+rVV10": -2.68, "optB88-vdW": -2.53, "RPBE": -2.8}, {"member": "ZrSi₂(021)", "rev-vdW-DF2": -0.9, "r²SCAN+rVV10": -0.99, "optB88-vdW": -0.88, "RPBE": -1.13}], "agreement": {"margin": 0.05, "all methods but RPBE": {"on_each_member's_sign": {"agree": 4, "disagree": 0}, "on_each_pair's_order": {"agree": 6, "disagree": 0}}, "all methods": {"on_each_member's_sign": {"agree": 3, "disagree": 0, "too_close_to_tell": 1}, "on_each_pair's_order": {"agree": 6, "disagree": 0}}, "r²SCAN+rVV10 against rev-vdW-DF2": {"on_each_member's_sign": {"agree": 4, "disagree": 0}, "on_each_pair's_order": {"agree": 6, "disagree": 0}, "mean_difference": -0.075, "mean_absolute_difference_as_percent_of_the_mean_size": 9.6, "mean_absolute_difference_in_changes_between_members_as_percent_of_their_mean_size": 9.0}, "optB88-vdW against rev-vdW-DF2": {"on_each_member's_sign": {"agree": 4, "disagree": 0}, "on_each_pair's_order": {"agree": 6, "disagree": 0}, "mean_difference": 0.0275, "mean_absolute_difference_as_percent_of_the_mean_size": 5.6, "mean_absolute_difference_in_changes_between_members_as_percent_of_their_mean_size": 5.9}, "RPBE against rev-vdW-DF2": {"on_each_member's_sign": {"agree": 3, "disagree": 0, "too_close_to_tell": 1}, "on_each_pair's_order": {"agree": 6, "disagree": 0}, "mean_difference": -0.197, "mean_absolute_difference_as_percent_of_the_mean_size": 21.0, "mean_absolute_difference_in_changes_between_members_as_percent_of_their_mean_size": 9.8}}}, {"quantity": "the barrier, as the rise from the reactants to the highest of them, the top and the products, in eV", "methods_and_checks": ["Plane-wave PAW DFT. rev-vdW-DF2 made the structures and vibrations, from starts that learned potentials proposed, and r²SCAN+rVV10, optB88-vdW and RPBE are single points on those structures. optB88-vdW is close kin to rev-vdW-DF2, so their agreement shows little, and RPBE has no dispersion, so it binds large fragments too weakly. A star marks what is adsorbed. Each fragment is alone in its cell on a clean face, where a film that grows is crowded and rough. Energies are electronic, with no zero-point energy unless they say so. Against 15 barriers of small molecules on Ru, Rh, Ir and NiAl, derived from measurements (three are those of functionals that match molecular beams, one of them RPBE), the mean absolute error was 0.41 eV (46% of the mean size) in rev-vdW-DF2, 0.50 (55%) in r²SCAN+rVV10, 0.35 (39%) in optB88-vdW and 0.16 (18%) in RPBE. On average rev-vdW-DF2 put the 7 from the gas 0.56 eV (77%) too low, the 5 splittings on the surface 0.29 eV (31%) too low and the 3 recombinations 0.28 eV (22%) too high. In rev-vdW-DF2, 29 differences between them of over 0.2 eV (0.87 on average) were 58% off, and 86% had the right sign. So rev-vdW-DF2 missed our pass mark (0.2 eV and 25%, with differences under 50% off and 85% right in sign). RPBE met it. Trends between faces are barely tested. No measured case had a halogen, a precursor or a large ligand, or was on Mo or a silicide."]}]}